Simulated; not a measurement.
{"material": "ZrO2, as a (001) film at +1% biaxial strain", "series": ["Fluorite oxides, in a cell of 32 formula units, as a (001) film at +1% strain: the host changes", "ZrO2, in a cell of 32 formula units, as a (001) film: the strain changes", "ZrO2, in a cell of 32 formula units, as a film at +1% strain: the film's plane changes"], "method": "Plane-wave PAW DFT in our DFT code, with static nuclei, in a neutral periodic cell of 32 formula units, Zr32O64. Structures were searched with the learned potential PET-MAD, which also proposed the steps, and relaxed on r²SCAN+rVV10's forces at the k-point (¼, ¼, ¼). Values in r²SCAN, PBEsol and LDA are each relaxed again in that functional, on its own lattice, and HSE06's are single points on the r²SCAN+rVV10 structures. Energies, gaps and charges are taken on four k-points that include Γ, after a search for lower electronic states, which also tries spin in the main method, and in the others if the gap is narrow. A gap is between the last filled and the first empty level there, a defect's included. The smooth cutoff is centred at 570 eV, or 510 eV in HSE06. The film is a bulk cell with no surfaces, whose plane is held at this strain from the same composition's stress-free polar phase (positive is tensile). It can stretch and shear out of that plane. The polar phase's long axis is a, its polar and spacer layers alternate along b, and its polar axis is c. Space groups are those of the pure oxides. Each phase was tested for a plateau by relaxing its atoms further, towards 0.001 eV/Å, and then its cell if they moved, and any fall of over 0.5 meV per formula unit was kept. The RPA (with screening to 400 eV) and G₀W₀ are single points on r²SCAN's orbitals, with the r²SCAN+rVV10 structures folded back to their small cells (4×4×4 k-points for 12 atoms). Coordinations are Hoppe's effective ones, with their weighted bond lengths. Each rival phase is clamped to the same plane, in the lowest of the orientations that fit it best. The polar phase has the film's named orientation, and is listed again in its own lowest one, which is the fair match for its rivals. Lattices are in the first one's axes. The other methods keep the main one's orientations, which needn't be their lowest, as the functionals differ in how far they favour a denser one. A phase that wasn't found may last in an orientation that fits less well. Two cells' levels are lined up by the mean electrostatic potential at their O atoms. There is no vibrational, surface or interface energy.", "known_errors": ["The checks against measurements give mean differences, for r²SCAN+rVV10 unless another method is named. Our marks were set beforehand. A value's is in brackets, and changes between compositions or stresses have to be within 50% of their size, with 80% going the right way.", "The polar phase's lattice constants, against measured ones of HfO2 with Ce, Y or Zr and of ZrO2: 0.6% off on 16 values (mark 1%). This met our marks.", "The HSE06 gap, against a film of Hf0.5Zr0.5O2: 6% too high on 1 value (mark 10%). This met our marks.", "The tetragonal phase's energy over the monoclinic's at 0 K, against the heats of that change in hot HfO2 and ZrO2: 28% too high on 2 values (mark 30%); the change is 98% off. This missed our marks.", "Whether the dopants with which one lab found a high remanent polarisation (Y, La, Sr, Ba, Nd, Sm and Er) favour polar over monoclinic HfO2, at 6.25%, more than those with a low one (Al, Ga, In, Mg, Co and Ni): 42 of 42 pairs go the right way. This met our marks. The order within either group wasn't tested.", "Which way HfO2's phases move with more Y, Sr, Ba, Mg or Ce, against experiment: 5 of 6 go the right way. This met our marks. The wrong one is Mg's.", "Other dopants weren't checked, nor the effects of vacancies or strain.", "VASP's r²SCAN+rVV10 differs by 6% on 23 energies (of 36 meV per formula unit on average).", "In undoped crystals, on 33 energies (of 47 meV per formula unit on average), the differences from the RPA are 6% for r²SCAN+rVV10, 33% for r²SCAN, 13% for PBEsol, 35% for LDA and 50% for HSE06.", "A doped cell's stress-free phases are searched twice, the second time harder. So a lower form may remain.", "Another quasi-random arrangement of the dopants changed 84 energies between phases by 24% on average, and 28 meV per formula unit at most."], "energy_over_the_polar_phase_meV_per_formula_unit": {"monoclinic (P2₁/c)": {"r²SCAN+rVV10": -33.9, "r²SCAN": -46.0, "PBEsol": -51.8, "LDA": -41.2, "HSE06": -57.0, "RPA@r²SCAN": -39.3, "methods_agree_on_the_sign": "yes"}, "antipolar orthorhombic (Pbca)": {"r²SCAN+rVV10": -15.9, "r²SCAN": -10.9, "PBEsol": -13.4, "LDA": -16.1, "HSE06": -8.0, "methods_agree_on_the_sign": "yes"}, "tetragonal (P4₂/nmc)": {"r²SCAN+rVV10": 36.4, "r²SCAN": 36.9, "PBEsol": 38.1, "LDA": 32.8, "HSE06": 40.4, "RPA@r²SCAN": 41.8, "methods_agree_on_the_sign": "yes"}, "best-oriented polar": {"r²SCAN+rVV10": -4.3, "r²SCAN": -4.4, "PBEsol": -3.9, "LDA": -3.5, "HSE06": -5.0, "RPA@r²SCAN": -6.3, "methods_agree_on_the_sign": "yes"}}, "lowest_of_these": {"r²SCAN+rVV10": "monoclinic", "r²SCAN": "monoclinic", "PBEsol": "monoclinic", "LDA": "monoclinic", "HSE06": "monoclinic"}, "changes": {"from": "ZrO2, as a (001) film at 0% biaxial strain", "the monoclinic (P2₁/c) phase's energy over that of the polar phase in the film's named orientation, in meV per formula unit": {"r²SCAN+rVV10": -3.6, "r²SCAN": -2.3, "PBEsol": -4.3, "LDA": -5.6, "HSE06": -4.3, "RPA@r²SCAN": -5.2, "methods_agree_on_the_sign": "yes"}, "the antipolar orthorhombic (Pbca) phase's energy over that of the polar phase in the film's named orientation, in meV per formula unit": {"r²SCAN+rVV10": -2.7, "r²SCAN": -2.0, "PBEsol": -2.8, "LDA": -3.1, "HSE06": -1.6, "methods_agree_on_the_sign": "too close to tell"}, "the tetragonal (P4₂/nmc) phase's energy over that of the polar phase in the film's named orientation, in meV per formula unit": {"r²SCAN+rVV10": 3.9, "r²SCAN": 2.4, "PBEsol": 5.2, "LDA": 10.1, "HSE06": 3.4, "RPA@r²SCAN": 6.6, "methods_agree_on_the_sign": "yes"}, "the best-oriented polar phase's energy over that of the polar phase in the film's named orientation, in meV per formula unit": {"r²SCAN+rVV10": -4.3, "r²SCAN": -4.4, "PBEsol": -3.9, "LDA": -3.5, "HSE06": -5.0, "RPA@r²SCAN": -6.3, "methods_agree_on_the_sign": "yes"}, "the polar phase's gap, in eV": {"r²SCAN+rVV10": 0.0, "r²SCAN": 0.01, "PBEsol": 0.0, "LDA": -0.01, "HSE06": 0.0, "G₀W₀@r²SCAN": -0.02, "methods_agree_on_the_sign": "too close to tell"}, "the polar phase's last filled and first empty levels, in eV": {"HSE06": [-0.01, -0.01]}}, "phases": {"polar orthorhombic (Pca2₁)": {"search": "PET-MAD relaxed 1 start, of which 1 kept this phase, and r²SCAN+rVV10 refined 1.", "r²SCAN+rVV10": {"a_b_c_A": [5.323, 5.111, 5.052], "volume_per_cation_site_A3": 34.37, "by_element": {"Zr": {"coordination": 6.7, "bond_A": 2.153, "bader_charge_e": 2.69}, "O": {"coordination": 3.4, "bond_A": 2.152, "bader_charge_e": -1.35}}, "mean_anion_shifts_from_fluorite_A": {"tetragonal_along_a": 0.368, "polar_along_c": 0.277, "antipolar_along_c": 0.272}, "mean_stress_in_the_plane_GPa": 4.3}, "r²SCAN": {"a_b_c_A": [5.339, 5.123, 5.068]}, "PBEsol": {"a_b_c_A": [5.309, 5.101, 5.039]}, "LDA": {"a_b_c_A": [5.266, 5.066, 4.996]}, "gap_eV": {"r²SCAN+rVV10": 4.4, "r²SCAN": 4.41, "PBEsol": 3.87, "LDA": 3.89, "HSE06": 5.52, "G₀W₀@r²SCAN": 5.74}}, "monoclinic (P2₁/c)": {"search": "PET-MAD relaxed 7 starts, of which 7 kept this phase, and r²SCAN+rVV10 refined 2.", "r²SCAN+rVV10": {"a_b_c_A": [5.323, 5.111, 5.239], "angles_deg": [81.0, 90.0, 90.0], "volume_per_cation_site_A3": 35.2, "by_element": {"Zr": {"coordination": 6.8, "bond_A": 2.15, "bader_charge_e": 2.68}, "O": {"coordination": 3.4, "bond_A": 2.15, "bader_charge_e": -1.34}}, "mean_stress_in_the_plane_GPa": 3.4}, "r²SCAN": {"a_b_c_A": [5.339, 5.123, 5.272], "angles_deg": [80.8, 90.0, 90.0]}, "PBEsol": {"a_b_c_A": [5.309, 5.101, 5.243], "angles_deg": [80.6, 90.0, 90.0]}, "LDA": {"a_b_c_A": [5.266, 5.066, 5.192], "angles_deg": [80.7, 90.0, 90.0]}, "gap_eV": {"r²SCAN+rVV10": 4.19, "r²SCAN": 4.14, "PBEsol": 3.6, "LDA": 3.64, "HSE06": 5.26}, "last_filled_and_first_empty_levels'_shifts_from_the_polar_phase_eV": {"HSE06": [-0.06, -0.32]}}, "antipolar orthorhombic (Pbca)": {"search": "PET-MAD relaxed 2 starts, of which 2 kept this phase, and r²SCAN+rVV10 refined 2.", "r²SCAN+rVV10": {"a_b_c_A": [5.323, 5.111, 4.994], "volume_per_cation_site_A3": 33.97, "by_element": {"Zr": {"coordination": 6.8, "bond_A": 2.156, "bader_charge_e": 2.69}, "O": {"coordination": 3.4, "bond_A": 2.154, "bader_charge_e": -1.34}}, "mean_stress_in_the_plane_GPa": 3.6}, "r²SCAN": {"a_b_c_A": [5.339, 5.123, 5.006]}, "PBEsol": {"a_b_c_A": [5.309, 5.101, 4.983]}, "LDA": {"a_b_c_A": [5.266, 5.066, 4.947]}, "gap_eV": {"r²SCAN+rVV10": 4.34, "r²SCAN": 4.32, "PBEsol": 3.79, "LDA": 3.83, "HSE06": 5.46}, "last_filled_and_first_empty_levels'_shifts_from_the_polar_phase_eV": {"HSE06": [-0.13, -0.19]}}, "tetragonal (P4₂/nmc)": {"search": "PET-MAD relaxed 1 start, of which 1 kept this phase, and r²SCAN+rVV10 refined 1.", "r²SCAN+rVV10": {"a_b_c_A": [5.323, 5.111, 5.057], "volume_per_cation_site_A3": 34.4, "by_element": {"Zr": {"coordination": 6.1, "bond_A": 2.144, "bader_charge_e": 2.69}, "O": {"coordination": 3.1, "bond_A": 2.144, "bader_charge_e": -1.35}}, "mean_stress_in_the_plane_GPa": 4.9}, "r²SCAN": {"a_b_c_A": [5.339, 5.123, 5.07]}, "PBEsol": {"a_b_c_A": [5.309, 5.101, 5.042]}, "LDA": {"a_b_c_A": [5.266, 5.066, 5.001]}, "gap_eV": {"r²SCAN+rVV10": 4.65, "r²SCAN": 4.66, "PBEsol": 4.08, "LDA": 4.08, "HSE06": 5.74}, "last_filled_and_first_empty_levels'_shifts_from_the_polar_phase_eV": {"HSE06": [-0.17, 0.05]}}, "best-oriented polar": {"search": "PET-MAD relaxed 2 starts, of which 2 kept this phase, and r²SCAN+rVV10 refined 2.", "r²SCAN+rVV10": {"a_b_c_A": [5.323, 5.111, 5.033], "volume_per_cation_site_A3": 34.24, "by_element": {"Zr": {"coordination": 6.7, "bond_A": 2.151, "bader_charge_e": 2.69}, "O": {"coordination": 3.4, "bond_A": 2.15, "bader_charge_e": -1.35}}, "mean_stress_in_the_plane_GPa": 2.9}, "r²SCAN": {"a_b_c_A": [5.339, 5.123, 5.046]}, "PBEsol": {"a_b_c_A": [5.309, 5.101, 5.021]}, "LDA": {"a_b_c_A": [5.266, 5.066, 4.983]}, "gap_eV": {"r²SCAN+rVV10": 4.35, "r²SCAN": 4.37, "PBEsol": 3.82, "LDA": 3.83, "HSE06": 5.47}, "last_filled_and_first_empty_levels'_shifts_from_the_polar_phase_eV": {"HSE06": [-0.01, -0.06]}}, "non-polar orthorhombic (Pbcn)": {"not_found": "It wasn't found without stress, so it wasn't tried as a film."}}, "r²SCAN+rVV10_structure_of_the_polar_phase": {"cell_A": [[10.647, 0.0, 0.0], [0.0, 10.223, 0.0], [-0.002, -0.002, 10.105]], "fractional_positions": {"Zr": "0.0151 0.0080 0.0000; 0.0151 0.0080 0.5000; 0.9849 0.2420 0.2500; 0.9849 0.2420 0.7500; 0.0151 0.5080 0.0000; 0.0151 0.5080 0.5000; 0.9849 0.7420 0.2500; 0.9849 0.7420 0.7500; 0.2348 0.0079 0.2500; 0.2348 0.0080 0.7500; 0.2651 0.2420 0.0000; 0.2652 0.2420 0.5000; 0.2348 0.5079 0.2500; 0.2348 0.5080 0.7500; 0.2652 0.7420 0.0000; 0.2652 0.7420 0.5000; 0.5151 0.0080 0.0000; 0.5151 0.0080 0.5000; 0.4849 0.2420 0.2500; 0.4849 0.2420 0.7500; 0.5151 0.5080 0.0000; 0.5151 0.5080 0.5000; 0.4849 0.7420 0.2500; 0.4849 0.7420 0.7500; 0.7348 0.0079 0.2500; 0.7348 0.0079 0.7500; 0.7652 0.2420 0.0000; 0.7652 0.2420 0.5000; 0.7348 0.5079 0.2500; 0.7349 0.5079 0.7500; 0.7652 0.7420 0.0000; 0.7651 0.7420 0.5000", "O": "0.1362 0.1425 0.1256; 0.1139 0.1425 0.3756; 0.1362 0.1425 0.6255; 0.1139 0.1425 0.8756; 0.0669 0.4088 0.1793; 0.1830 0.4087 0.4294; 0.0669 0.4088 0.6793; 0.1830 0.4087 0.9294; 0.1362 0.6425 0.1255; 0.1139 0.6425 0.3756; 0.1362 0.6425 0.6256; 0.1139 0.6425 0.8756; 0.0669 0.9088 0.1793; 0.1830 0.9087 0.4294; 0.0669 0.9088 0.6793; 0.1830 0.9087 0.9294; 0.3861 0.1075 0.1255; 0.3639 0.1075 0.3755; 0.3861 0.1075 0.6255; 0.3639 0.1075 0.8755; 0.3170 0.3412 0.1794; 0.4330 0.3412 0.4294; 0.3170 0.3412 0.6794; 0.4330 0.3412 0.9293; 0.3861 0.6075 0.1255; 0.3639 0.6075 0.3755; 0.3861 0.6075 0.6255; 0.3639 0.6075 0.8755; 0.3170 0.8412 0.1794; 0.4330 0.8412 0.4293; 0.3170 0.8412 0.6794; 0.4330 0.8412 0.9293; 0.6362 0.1425 0.1255; 0.6139 0.1425 0.3756; 0.6362 0.1425 0.6255; 0.6139 0.1425 0.8756; 0.5669 0.4088 0.1793; 0.6830 0.4087 0.4294; 0.5669 0.4088 0.6793; 0.6830 0.4087 0.9294; 0.6362 0.6425 0.1255; 0.6139 0.6425 0.3756; 0.6362 0.6425 0.6256; 0.6139 0.6425 0.8756; 0.5669 0.9088 0.1793; 0.6830 0.9087 0.4294; 0.5669 0.9088 0.6793; 0.6830 0.9087 0.9294; 0.8861 0.1075 0.1255; 0.8639 0.1075 0.3755; 0.8861 0.1075 0.6255; 0.8639 0.1075 0.8755; 0.8170 0.3412 0.1794; 0.9330 0.3412 0.4293; 0.8170 0.3412 0.6794; 0.9330 0.3412 0.9294; 0.8861 0.6075 0.1255; 0.8639 0.6075 0.3755; 0.8861 0.6075 0.6255; 0.8639 0.6075 0.8755; 0.8170 0.8412 0.1794; 0.9330 0.8412 0.4294; 0.8170 0.8412 0.6794; 0.9330 0.8412 0.9294"}}, "run_times": ["one phase's search with PET-MAD, and its r²SCAN+rVV10 relaxations in our DFT code, 5 runs (96 atoms): 53 to 155 s each on 4 vCPUs (AMD EPYC).", "tighter r²SCAN+rVV10 relaxations of the phases in our DFT code, 6 runs (96 atoms): 38 to 95 s each on 8 vCPUs (AMD EPYC, Intel Xeon).", "one phase's r²SCAN+rVV10 relaxations in our DFT code as a clamped film, with starts and steps from PET-MAD, 5 runs (96 atoms): 65 to 216 s each on 4 vCPUs (AMD EPYC).", "r²SCAN+rVV10 single points in our DFT code, with a search for lower electronic states and Bader charges (96 atoms): 960 s on 8 vCPUs (AMD EPYC).", "the phases, bands and saddle relaxed again in r²SCAN, in our DFT code, with steps from PET-MAD (96 atoms): 1,267 s on 8 vCPUs (AMD EPYC).", "tighter r²SCAN relaxations of the phases in our DFT code (96 atoms): 1,126 s on 8 vCPUs (Intel Xeon).", "r²SCAN single points in our DFT code, with a search for lower electronic states (96 atoms): 326 s on 16 vCPUs (AMD EPYC).", "the phases, bands and saddle relaxed again in PBEsol, in our DFT code, with steps from PET-MAD (96 atoms): 1,176 s on 4 vCPUs (AMD EPYC).", "tighter PBEsol relaxations of the phases in our DFT code (96 atoms): 792 s on 8 vCPUs (Intel Xeon).", "PBEsol single points in our DFT code, with a search for lower electronic states (96 atoms): 60 s on 16 vCPUs (AMD EPYC).", "the phases, bands and saddle relaxed again in LDA, in our DFT code, with steps from PET-MAD (96 atoms): 1,192 s on 4 vCPUs (AMD EPYC).", "tighter LDA relaxations of the phases in our DFT code (96 atoms): 763 s on 8 vCPUs (Intel Xeon).", "LDA single points in our DFT code, with a search for lower electronic states (96 atoms): 95 s on 16 vCPUs (AMD EPYC).", "HSE06 single points in our DFT code, with a search for lower electronic states (96 atoms): 70 s on one H200.", "single point with r²SCAN, then the RPA, in our DFT code (12 atoms): 18 s on one H100.", "single point with r²SCAN, then the RPA, in our DFT code, 6 runs (12 atoms): 15 to 20 s each on one H200.", "single point with r²SCAN, then GW, in our DFT code (12 atoms): 15 s on one H200."]}